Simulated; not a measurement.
{"formula": "Ca2PdSn", "space_group": "Amm2", "property": "relaxed structure and formation energy", "method": {"name": "r²SCAN", "program": "dft", "known_error": "On alloys and other crystals with few anions or none in our tests, it missed measured formation enthalpies by 0.05 eV per atom and volumes by 1.5% on average. Its competing phases and elements may have used any of our builds. Put on one zero, their energies agreed within 0.13 meV per atom in nine of ten, but about one magnetic run in fifty ended in another state."}, "notes": ["The values with spin–orbit coupling rest on a further run, with no atom moved. All the others leave it out.", "The hull is built from a list of measured and predicted phases of these elements, in the same method. Most of those were relaxed by a learned potential and then loosely by DFT, which in a few left the potential's cell as it was.", "In our tests the cohesive energies of 22 transition metals missed by 0.4 eV per atom on average, and a compound carries its elements' errors in proportion.", "The states at the Fermi level are averaged over about 0.1 eV.", "A label such as Ca1 counts that element's sites, in the structure's order.", "The formation energy is relative to fcc Ca, fcc Pd (ferromagnetic in r²SCAN, unlike the real metal; the moments lower that metal by about 10 meV per Pd atom) and grey Sn.", "Our list of phases has no other structure of this formula, so none was compared.", "r²SCAN puts grey tin, the reference for Sn, about 0.1 eV per atom too far below white tin, the metal (against the real difference in Mehl et al., arXiv:2010.07168). So a metal's formation energy can be about 0.1 eV too high for each Sn atom, as our fit to measured intermetallics also finds, with a wide scatter. That changes its energy above the hull only where elemental Sn is a competing phase."], "structure": {"cell": {"a": 4.383, "b": 4.708, "c": 10.747}, "sites": [["Ca", "2a", 0, 0, 0], ["Ca", "2b", 0.5, 0, 0.2845], ["Pd", "2a", 0, 0, 0.7192], ["Sn", "2b", 0.5, 0, 0.5823]], "relaxed_in": "r²SCAN", "before_relaxation": {"source": "a guess, made by putting other elements into a known structure and scaling its cell", "space_group": "Amm2", "cell": {"a": 4.463, "b": 4.732, "c": 10.633}, "sites": [["Ca", "2a", 0, 0, 0], ["Ca", "2b", 0.5, 0, 0.2872], ["Pd", "2a", 0, 0, 0.6971], ["Sn", "2b", 0.5, 0, 0.5928]]}}, "values": {"formation_energy_eV_per_atom": -0.669, "energy_above_hull_meV_per_atom": 128, "cohesive_energy_eV_per_atom": 3.55, "band_gap_eV": 0.0, "states_at_fermi_level_per_eV_per_atom": 0.53, "unenhanced_sommerfeld_coefficient_mJ_per_K2_per_mol_of_atoms": 1.26, "density_g_per_cm3": 4.57, "volume_Å3_per_atom": 27.72, "magnetic_order": "none", "formation_energy_with_spin_orbit_eV_per_atom": -0.668, "band_gap_with_spin_orbit_eV": 0.0, "states_at_fermi_level_with_spin_orbit_per_eV_per_atom": 0.54, "dimensions_of_bonding": 3, "is_polar": true, "nearest_neighbours_Å": {"Pd–Sn": 2.64, "Ca–Pd": 3.02, "Ca–Sn": 3.2}, "neighbours": {"Ca1": "3 Pd (1 at 3.02 and 2 at 3.33 Å), 4 Sn at 3.34 Å and 6 Ca (2 at 3.76 and 4 at 3.96 Å)", "Ca2": "3 Sn at 3.20 Å, 4 Pd at 3.29 Å and 6 Ca (2 at 3.76 and 4 at 3.96 Å)", "Pd": "2 Sn at 2.64 Å (112° apart) and 7 Ca (1 at 3.02, 4 at 3.29 and 2 at 3.33 Å)", "Sn": "2 Pd at 2.64 Å (112° apart) and 7 Ca (3 at 3.20 and 4 at 3.34 Å)"}, "lowest_mixture_of_other_formulas": [{"formula": "Ca3Pd2Sn2", "space_group": "Pbcm", "share_of_atoms": 0.583, "formation_energy_eV_per_atom": -0.848, "structure_is_from": "Alexandria"}, {"formula": "Ca2Sn", "space_group": "Pnma", "share_of_atoms": 0.25, "formation_energy_eV_per_atom": -0.766, "structure_is_from": "the Materials Project"}, {"formula": "CaPd", "space_group": "Cmcm", "share_of_atoms": 0.167, "formation_energy_eV_per_atom": -0.67, "structure_is_by_analogy": true}], "energy_above_that_mixture_meV_per_atom": 128}, "notes_on_the_results": {"notes": ["DFT reaches this structure both by itself and after a learned potential has taken the relaxation's first steps. No distortion of lower symmetry was looked for, except any that an order of spins or orbitals brings, so the crystal may be unstable against one.", "No lower state came from starting with parallel or opposed spins."]}, "run_times": {"relaxation_and_ground_state": ["The learned potential PET-MAD, first guess at the structure, which DFT may not use (4 atoms): 11 s on 4 vCPUs (AMD EPYC).", "r²SCAN single point, 9 runs: from 8 s (4 atoms, 96 k-points, spin-polarised) to 35 s (8 atoms, 144 k-points, spin-polarised, light settings) on 4 vCPUs (AMD EPYC), summing to 2.7 min.", "r²SCAN single point (8 atoms, 144 k-points, spin-polarised, light settings): 15 s on 16 vCPUs (AMD EPYC).", "r²SCAN relaxation, 2 runs (4 atoms): 11 s (128 k-points, 5 steps) and 29 s (320 k-points, 10 steps) on 4 vCPUs (AMD EPYC).", "r²SCAN relaxation (4 atoms, 2,000 k-points, 10 steps): 34 s on 16 vCPUs (AMD EPYC).", "r²SCAN single point with band energies (4 atoms, 420 k-points, bands at 330 k-points): 28 s on 4 vCPUs (AMD EPYC).", "r²SCAN single point with density of states (4 atoms, 1,296 k-points): 32 s on 4 vCPUs (AMD EPYC).", "r²SCAN+SOC single point with density of states (4 atoms, 1,296 k-points): 35 s on 16 vCPUs (AMD EPYC).", "Together these used 41 vCPU-minutes."]}}